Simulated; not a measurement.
{"formula": "In5Sn6", "space_group": "C2/m", "property": "plasma frequency and Fermi velocity", "method": {"name": "r²SCAN", "program": "The DFT code and BoltzTraP2 26.3.1", "known_error": "In our tests on 28 metals, its plasma frequencies missed the measured ones by 13% in the median and were mostly too high, most of all in the magnets Fe and FeSn, at 1.7 and 2.6 times the measured."}, "notes": ["BoltzTraP2 interpolated the bands from 4076 irreducible k-points. The sums over the Fermi surface are at 300 K, without spin–orbit coupling. The plasma frequency is Drude's, unscreened. All electrons are taken to have one mean free path λ, which isn't calculated. Correlations that make electrons heavier are left out.", "The remaining notes are on the crystal's structure and ground state.", "r²SCAN puts grey tin, the reference for Sn, about 0.1 eV per atom too far below white tin, the metal (against the real difference in Mehl et al., arXiv:2010.07168). So a metal's formation energy can be about 0.1 eV too high for each Sn atom, as our fit to measured intermetallics also finds, with a wide scatter. That changes its energy above the hull only where elemental Sn is a competing phase."], "structure": {"cell": {"a": 6.512, "b": 11.473, "c": 8.499, "beta": 104.88}, "sites": [["In", "2a", 0, 0, 0], ["In", "4g", 0, 0.2834, 0], ["In", "4h", 0, 0.149, 0.5], ["Sn", "4i", 0.2963, 0, 0.7645], ["Sn", "8j", 0.1854, 0.3637, 0.7157]], "relaxed_in": "r²SCAN", "starting_structure": "a calculated one from the Alexandria database"}, "values": {"plasma_frequency_eV": 5.36, "rms_fermi_velocity_1e5_m_per_s": 8.59, "resistivity_times_mean_free_path_1e-16_ohm_m2": 15.7, "lowest_plasma_frequency_eV": 5.19, "highest_plasma_frequency_eV": 5.48, "resistivity_times_mean_free_path_along_best_axis_1e-16_ohm_m2": 15.2, "resistivity_times_mean_free_path_along_worst_axis_1e-16_ohm_m2": 16.6}, "ground_state": {"method": "r²SCAN", "program": "dft", "energy_above_hull_meV_per_atom": 91, "magnetic_order": "none"}, "notes_on_the_results": {"notes": ["The plasma frequency is 5.48 eV at 5° from [10−1], 5.40 along b and 5.19 at 11° from [101], with a root mean square of 5.36. On their own k-mesh, these sums have 0.42 states per eV and atom at the Fermi level.", "The resistivity times λ is 15.2 × 10⁻¹⁶ Ω m² along b, 15.4 at 16° from [10−1] and 16.6 along [101], with a harmonic mean of 15.7."]}, "run_times": {"this_property": ["r²SCAN single point with band energies, 10 runs (11 atoms, 180 k-points): from 12 s (bands at 72 k-points) to 86 s (bands at 2,038 k-points) on 16 vCPUs (AMD EPYC), summing to 6.2 min.", "BoltzTraP2, band interpolation and Boltzmann transport, 4 runs (11 atoms): from 7 s (6 bands, 72 irreducible k-points) to 16 s (7 bands, 1,370 irreducible k-points) on 4 vCPUs (Intel Xeon), summing to 42 s.", "BoltzTraP2, band interpolation and Boltzmann transport (11 atoms, 7 bands, 4,076 irreducible k-points): 45 s on 32 vCPUs (AMD EPYC).", "Together these used 2.1 vCPU-hours."]}}